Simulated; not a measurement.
{"series": "AlN with n Gd on cation sites, in a cell of 48 formula units, as a film at +1% strain", "what_changes": "the number n", "about": "These values are gathered from the members' own records, and the series may have further members that aren't given here. A pair of members is compared in the methods that have both. The methods disagree on it if two put it in opposite orders, each by more than any stated margin, and it's otherwise too close to tell if one is within that margin. Signs are counted likewise. A percentage is null where the mean size is within the margin. Agreement between methods doesn't show that they're right.", "quantities": [{"quantity": "the wurtzite phase's gap, in eV", "methods_and_checks": ["DFT, from structures that the learned potential PET-MAD proposed. Each semilocal functional has its own relaxations, and any other method is a single point on those of r²SCAN+rVV10. A film is a bulk cell, strained from its own composition's stress-free wurtzite phase. The gap counts a defect's level. The nearest checks against measurements follow. The HSE06 gap, against AlScN, AlBN, AlYN and ZnMgO films: 12% off on 13 values (mark 10%); the changes are 39% off; 7 of 8 go the right way. This missed our marks."], "members": [{"member": "n = 0 (Al48N48)", "r²SCAN+rVV10": 4.68, "r²SCAN": 4.69, "PBEsol": 3.91, "LDA": 4.21, "HSE06": 5.41, "G₀W₀@r²SCAN": 6.19}, {"member": "n = 4 (Al44Gd4N48)", "r²SCAN+rVV10": 4.0, "r²SCAN": 4.02, "PBEsol": 3.33, "LDA": 3.55, "HSE06": 4.75}, {"member": "n = 8 (Al40Gd8N48)", "r²SCAN+rVV10": 3.65, "r²SCAN": 3.67, "PBEsol": 3.05, "LDA": 3.17, "HSE06": 4.39}, {"member": "n = 16 (Al32Gd16N48)", "r²SCAN+rVV10": 2.86, "r²SCAN": 2.89, "PBEsol": 2.44, "LDA": 2.41, "HSE06": 3.6}], "agreement": {"margin": 0.03, "all methods": {"on_each_member's_sign": {"agree": 4, "disagree": 0}, "on_each_pair's_order": {"agree": 6, "disagree": 0}}, "r²SCAN against r²SCAN+rVV10": {"on_each_member's_sign": {"agree": 4, "disagree": 0}, "on_each_pair's_order": {"agree": 6, "disagree": 0}, "mean_difference": 0.02, "mean_absolute_difference_as_percent_of_the_mean_size": 0.5, "mean_absolute_difference_in_changes_between_members_as_percent_of_their_mean_size": 1.0}, "PBEsol against r²SCAN+rVV10": {"on_each_member's_sign": {"agree": 4, "disagree": 0}, "on_each_pair's_order": {"agree": 6, "disagree": 0}, "mean_difference": -0.615, "mean_absolute_difference_as_percent_of_the_mean_size": 16.2, "mean_absolute_difference_in_changes_between_members_as_percent_of_their_mean_size": 19.3}, "LDA against r²SCAN+rVV10": {"on_each_member's_sign": {"agree": 4, "disagree": 0}, "on_each_pair's_order": {"agree": 6, "disagree": 0}, "mean_difference": -0.462, "mean_absolute_difference_as_percent_of_the_mean_size": 12.2, "mean_absolute_difference_in_changes_between_members_as_percent_of_their_mean_size": 1.9}, "HSE06 against r²SCAN+rVV10": {"on_each_member's_sign": {"agree": 4, "disagree": 0}, "on_each_pair's_order": {"agree": 6, "disagree": 0}, "mean_difference": 0.74, "mean_absolute_difference_as_percent_of_the_mean_size": 19.5, "mean_absolute_difference_in_changes_between_members_as_percent_of_their_mean_size": 1.0}}}, {"quantity": "the barrier to uniform reversal by the layered hexagonal structure, in meV per formula unit", "methods_and_checks": ["DFT, from structures that the learned potential PET-MAD proposed. Each semilocal functional has its own relaxations, and any other method is a single point on those of r²SCAN+rVV10. A film is a bulk cell, strained from its own composition's stress-free wurtzite phase. A barrier is its top over the starting state, so it leaves out the larger climb from any lower structure on the way. Barriers have no measured values. The nearest checks against measurements follow, for r²SCAN+rVV10. The steepest slope of a uniform reversal's energy against its polarisation, in stress-free cells, against alloy films' coercive fields: 4.0 times as large on 9 values (mark 50%). This missed our marks. In clamped AlScN it's 6 times. Films switch by nuclei and moving walls. That slope's relative changes, against those of coercive fields: the changes are 39% off; 12 of 14 go the right way. This met our marks."], "members": [{"member": "n = 0 (Al48N48)", "r²SCAN+rVV10": 356.3, "r²SCAN": 363.1, "PBEsol": 321.0, "LDA": 325.9, "HSE06": 353.6, "RPA@r²SCAN": 359.3}, {"member": "n = 4 (Al44Gd4N48)", "r²SCAN+rVV10": 354.1, "r²SCAN": 359.4, "PBEsol": 314.0, "LDA": 320.1, "HSE06": 351.1}, {"member": "n = 8 (Al40Gd8N48)", "r²SCAN+rVV10": 368.8, "r²SCAN": 371.2, "PBEsol": 325.4, "LDA": 334.4, "HSE06": 365.3}, {"member": "n = 16 (Al32Gd16N48)", "r²SCAN+rVV10": 325.3, "r²SCAN": 322.4, "PBEsol": 290.8, "LDA": 301.3, "HSE06": 321.7}], "agreement": {"margin": 2.0, "all methods": {"on_each_member's_sign": {"agree": 4, "disagree": 0}, "on_each_pair's_order": {"agree": 6, "disagree": 0}}, "r²SCAN against r²SCAN+rVV10": {"on_each_member's_sign": {"agree": 4, "disagree": 0}, "on_each_pair's_order": {"agree": 6, "disagree": 0}, "mean_difference": 2.9, "mean_absolute_difference_as_percent_of_the_mean_size": 1.2, "mean_absolute_difference_in_changes_between_members_as_percent_of_their_mean_size": 24.1}, "PBEsol against r²SCAN+rVV10": {"on_each_member's_sign": {"agree": 4, "disagree": 0}, "on_each_pair's_order": {"agree": 6, "disagree": 0}, "mean_difference": -38.3, "mean_absolute_difference_as_percent_of_the_mean_size": 10.9, "mean_absolute_difference_in_changes_between_members_as_percent_of_their_mean_size": 23.7}, "LDA against r²SCAN+rVV10": {"on_each_member's_sign": {"agree": 4, "disagree": 0}, "on_each_pair's_order": {"agree": 6, "disagree": 0}, "mean_difference": -30.7, "mean_absolute_difference_as_percent_of_the_mean_size": 8.7, "mean_absolute_difference_in_changes_between_members_as_percent_of_their_mean_size": 26.2}, "HSE06 against r²SCAN+rVV10": {"on_each_member's_sign": {"agree": 4, "disagree": 0}, "on_each_pair's_order": {"agree": 6, "disagree": 0}, "mean_difference": -3.2, "mean_absolute_difference_as_percent_of_the_mean_size": 0.9, "mean_absolute_difference_in_changes_between_members_as_percent_of_their_mean_size": 2.4}}}, {"quantity": "the barrier on the lowest free path found, in meV per formula unit", "methods_and_checks": ["DFT, from structures that the learned potential PET-MAD proposed. Each semilocal functional has its own relaxations, and any other method is a single point on those of r²SCAN+rVV10. A film is a bulk cell, strained from its own composition's stress-free wurtzite phase. A barrier is its top over the starting state, so it leaves out the larger climb from any lower structure on the way. On a free path the rows of atoms needn't reverse in step, so its barrier depends on the cell's size. The main method is r²SCAN+rVV10. The other methods have only the saddle that is highest in the main one. Barriers have no measured values. The nearest checks against measurements follow, for r²SCAN+rVV10. The steepest slope of a uniform reversal's energy against its polarisation, in stress-free cells, against alloy films' coercive fields: 4.0 times as large on 9 values (mark 50%). This missed our marks. In clamped AlScN it's 6 times. Films switch by nuclei and moving walls. That slope's relative changes, against those of coercive fields: the changes are 39% off; 12 of 14 go the right way. This met our marks."], "members": [{"member": "n = 0 (Al48N48)", "r²SCAN+rVV10": 91.8, "r²SCAN": 88.4, "PBEsol": 89.2, "LDA": 92.5, "HSE06": 89.1}, {"member": "n = 4 (Al44Gd4N48)", "r²SCAN+rVV10": 68.5, "r²SCAN": 65.3, "PBEsol": 67.2, "LDA": 70.0, "HSE06": 65.1}, {"member": "n = 8 (Al40Gd8N48)", "r²SCAN+rVV10": 62.2, "r²SCAN": 59.1, "PBEsol": 60.9, "LDA": 63.5, "HSE06": 58.4}, {"member": "n = 16 (Al32Gd16N48)", "note": "Its own record lists a doubt. On the free path HSE06 has only a point at the r²SCAN+rVV10 top, and is much lower there. Its own top may lie elsewhere on that path and be higher.", "r²SCAN+rVV10": 29.0, "r²SCAN": 23.6, "PBEsol": 32.0, "LDA": 35.4, "HSE06": 19.8}], "agreement": {"margin": 2.0, "all methods": {"on_each_member's_sign": {"agree": 4, "disagree": 0}, "on_each_pair's_order": {"agree": 6, "disagree": 0}}, "r²SCAN against r²SCAN+rVV10": {"on_each_member's_sign": {"agree": 4, "disagree": 0}, "on_each_pair's_order": {"agree": 6, "disagree": 0}, "mean_difference": -3.77, "mean_absolute_difference_as_percent_of_the_mean_size": 6.0, "mean_absolute_difference_in_changes_between_members_as_percent_of_their_mean_size": 3.6}, "PBEsol against r²SCAN+rVV10": {"on_each_member's_sign": {"agree": 4, "disagree": 0}, "on_each_pair's_order": {"agree": 6, "disagree": 0}, "mean_difference": -0.55, "mean_absolute_difference_as_percent_of_the_mean_size": 3.3, "mean_absolute_difference_in_changes_between_members_as_percent_of_their_mean_size": 8.6}, "LDA against r²SCAN+rVV10": {"on_each_member's_sign": {"agree": 4, "disagree": 0}, "on_each_pair's_order": {"agree": 6, "disagree": 0}, "mean_difference": 2.47, "mean_absolute_difference_as_percent_of_the_mean_size": 3.9, "mean_absolute_difference_in_changes_between_members_as_percent_of_their_mean_size": 8.9}, "HSE06 against r²SCAN+rVV10": {"on_each_member's_sign": {"agree": 4, "disagree": 0}, "on_each_pair's_order": {"agree": 6, "disagree": 0}, "mean_difference": -4.78, "mean_absolute_difference_as_percent_of_the_mean_size": 7.6, "mean_absolute_difference_in_changes_between_members_as_percent_of_their_mean_size": 10.2}}}, {"quantity": "the polarisation that reverses by the layered hexagonal structure, in μC/cm²", "methods_and_checks": ["DFT, from structures that the learned potential PET-MAD proposed. Each semilocal functional has its own relaxations, and any other method is a single point on those of r²SCAN+rVV10. A film is a bulk cell, strained from its own composition's stress-free wurtzite phase. The nearest checks against measurements follow, for r²SCAN+rVV10. The polarisation, against the remanent one of AlScN, AlBN, AlYN, AlGdN, GaScN and ZnMgO films: 7% off on 15 values (mark 10%); the changes are 37% off; 6 of 6 go the right way. This met our marks."], "members": [{"member": "n = 0 (Al48N48)", "r²SCAN+rVV10": 130.3, "r²SCAN": 130.0, "PBEsol": 128.9, "LDA": 131.0}, {"member": "n = 4 (Al44Gd4N48)", "r²SCAN+rVV10": 122.4, "r²SCAN": 122.3, "PBEsol": 121.1, "LDA": 122.9}, {"member": "n = 8 (Al40Gd8N48)", "r²SCAN+rVV10": 116.4, "r²SCAN": 116.2, "PBEsol": 114.9, "LDA": 116.6}, {"member": "n = 16 (Al32Gd16N48)", "r²SCAN+rVV10": 103.0, "r²SCAN": 102.9, "PBEsol": 101.5, "LDA": 102.9}], "agreement": {"margin": 0.3, "all methods": {"on_each_member's_sign": {"agree": 4, "disagree": 0}, "on_each_pair's_order": {"agree": 6, "disagree": 0}}, "r²SCAN against r²SCAN+rVV10": {"on_each_member's_sign": {"agree": 4, "disagree": 0}, "on_each_pair's_order": {"agree": 6, "disagree": 0}, "mean_difference": -0.175, "mean_absolute_difference_as_percent_of_the_mean_size": 0.1, "mean_absolute_difference_in_changes_between_members_as_percent_of_their_mean_size": 0.8}, "PBEsol against r²SCAN+rVV10": {"on_each_member's_sign": {"agree": 4, "disagree": 0}, "on_each_pair's_order": {"agree": 6, "disagree": 0}, "mean_difference": -1.43, "mean_absolute_difference_as_percent_of_the_mean_size": 1.2, "mean_absolute_difference_in_changes_between_members_as_percent_of_their_mean_size": 0.8}, "LDA against r²SCAN+rVV10": {"on_each_member's_sign": {"agree": 4, "disagree": 0}, "on_each_pair's_order": {"agree": 6, "disagree": 0}, "mean_difference": 0.325, "mean_absolute_difference_as_percent_of_the_mean_size": 0.3, "mean_absolute_difference_in_changes_between_members_as_percent_of_their_mean_size": 3.1}}}]}